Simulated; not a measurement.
{"formula": "Mg5In2", "space_group": "Ibam", "property": "shifts of the vibrations at Γ with pressure", "method": {"name": "harmonic modes at Γ, from force constants by perturbation theory in r²SCAN, in cells with 2% less and more volume, with the shape and atoms relaxed", "program": "The DFT code, with our own scripts for the modes and their slopes", "known_error": "In our only test on a metal, Sb, the slope was nearly twice the measured one, while in 14 insulators without moments, half of 62 measured slopes, all under 10 cm⁻¹ per GPa, were met within 0.4."}, "notes": ["A Grüneisen parameter is −d ln ν/d ln V, and a slope is that times the frequency over the bulk modulus, both at zero pressure and 0 K.", "Under 50 cm⁻¹ neither a Grüneisen parameter nor a slope counts as a value, since a small error in the forces can change them much.", "In our tests, two codes' Grüneisen parameters differed by up to 0.15 for lines above 170 cm⁻¹, and mostly by up to 0.4 for those from 90 to 150, and none under 90 was compared. For a line near 90 cm⁻¹ that pressure softens fast, they were −5.9 and −4.4.", "In our tests on 20 non-magnetic metals in r²SCAN, 1.5 times the k-points along each axis changed the highest line's Grüneisen parameter by 3% or less in 18, and by 10 and 14% in the other two.", "The k-points can move a metal's low modes far: in our tests a denser mesh raised one by half in one metal, and made a large imaginary one real in another."], "caution": "Some of these results are doubtful; see the notes after them.", "values": {"highest_mode_slope_cm-1_per_GPa": 9.6, "highest_mode_gruneisen_parameter": 1.53, "least_gruneisen_parameter_of_modes_from_50_cm-1": 1.1, "modes": [{"frequency_cm-1": 39, "symmetry": "B1g", "allowed_in": "Raman", "gruneisen_parameter": null, "slope_cm-1_per_GPa": null, "kinetic_energy_and_motion": "In 67%, Mg 33%"}, {"frequency_cm-1": 58, "symmetry": "B3g", "allowed_in": "Raman", "gruneisen_parameter": 1.4, "slope_cm-1_per_GPa": 1.8, "kinetic_energy_and_motion": "In 82%, Mg 18%"}, {"frequency_cm-1": 76, "symmetry": "B3u", "allowed_in": "infrared", "gruneisen_parameter": 1.3, "slope_cm-1_per_GPa": 2.2, "kinetic_energy_and_motion": "In 79%, Mg 21%"}, {"frequency_cm-1": 77, "symmetry": "Au", "allowed_in": "neither Raman nor infrared", "gruneisen_parameter": 1.1, "slope_cm-1_per_GPa": 1.9, "kinetic_energy_and_motion": "In 87%"}, {"frequency_cm-1": 79, "symmetry": "B2g", "allowed_in": "Raman", "gruneisen_parameter": 1.4, "slope_cm-1_per_GPa": 2.5, "kinetic_energy_and_motion": "In 80%, Mg 20%"}, {"frequency_cm-1": 83, "symmetry": "Ag", "allowed_in": "Raman", "gruneisen_parameter": 1.2, "slope_cm-1_per_GPa": 2.2, "kinetic_energy_and_motion": "In 73%, Mg 27%"}, {"frequency_cm-1": 89, "symmetry": "B1g", "allowed_in": "Raman", "gruneisen_parameter": 1.5, "slope_cm-1_per_GPa": 3.0, "kinetic_energy_and_motion": "In 92%"}, {"frequency_cm-1": 93, "symmetry": "B2u", "allowed_in": "infrared", "gruneisen_parameter": 1.6, "slope_cm-1_per_GPa": 3.3, "kinetic_energy_and_motion": "In 84%, Mg 16%"}, {"frequency_cm-1": 97, "symmetry": "Ag", "allowed_in": "Raman", "gruneisen_parameter": 1.4, "slope_cm-1_per_GPa": 3.1, "kinetic_energy_and_motion": "In 95%"}, {"frequency_cm-1": 111, "symmetry": "B1u", "allowed_in": "infrared", "gruneisen_parameter": 2.0, "slope_cm-1_per_GPa": 5.0, "kinetic_energy_and_motion": "Mg 98%"}, {"frequency_cm-1": 115, "symmetry": "B3g", "allowed_in": "Raman", "gruneisen_parameter": 2.2, "slope_cm-1_per_GPa": 5.7, "kinetic_energy_and_motion": "Mg 98%"}, {"frequency_cm-1": 120, "symmetry": "B2g", "allowed_in": "Raman", "gruneisen_parameter": 2.2, "slope_cm-1_per_GPa": 5.9, "kinetic_energy_and_motion": "Mg 87%"}, {"frequency_cm-1": 123, "symmetry": "B3g", "allowed_in": "Raman", "gruneisen_parameter": 2.2, "slope_cm-1_per_GPa": 6.0, "kinetic_energy_and_motion": "Mg 92%"}, {"frequency_cm-1": 126, "symmetry": "B2u", "allowed_in": "infrared", "gruneisen_parameter": 1.8, "slope_cm-1_per_GPa": 5.0, "kinetic_energy_and_motion": "Mg 87%"}, {"frequency_cm-1": 129, "symmetry": "Au", "allowed_in": "neither Raman nor infrared", "gruneisen_parameter": 2.5, "slope_cm-1_per_GPa": 7.1, "kinetic_energy_and_motion": "Mg 94%"}, {"frequency_cm-1": 137, "symmetry": "B3u", "allowed_in": "infrared", "gruneisen_parameter": 1.9, "slope_cm-1_per_GPa": 5.7, "kinetic_energy_and_motion": "Mg 81%, In 19%"}, {"frequency_cm-1": 141, "symmetry": "B1u", "allowed_in": "infrared", "gruneisen_parameter": 2.0, "slope_cm-1_per_GPa": 6.4, "kinetic_energy_and_motion": "Mg 74%, In 26%"}, {"frequency_cm-1": 155, "symmetry": "Ag", "allowed_in": "Raman", "gruneisen_parameter": 1.7, "slope_cm-1_per_GPa": 5.9, "kinetic_energy_and_motion": "Mg 79%, In 21%"}, {"frequency_cm-1": 161, "symmetry": "B1g", "allowed_in": "Raman", "gruneisen_parameter": 1.5, "slope_cm-1_per_GPa": 5.3, "kinetic_energy_and_motion": "Mg 77%, In 23%"}, {"frequency_cm-1": 162, "symmetry": "B3u", "allowed_in": "infrared", "gruneisen_parameter": 1.8, "slope_cm-1_per_GPa": 6.5, "kinetic_energy_and_motion": "Mg 95%"}, {"frequency_cm-1": 162, "symmetry": "B2u", "allowed_in": "infrared", "gruneisen_parameter": 1.6, "slope_cm-1_per_GPa": 5.7, "kinetic_energy_and_motion": "Mg 71%, In 29%"}, {"frequency_cm-1": 163, "symmetry": "B1u", "allowed_in": "infrared", "gruneisen_parameter": 1.6, "slope_cm-1_per_GPa": 6.0, "kinetic_energy_and_motion": "Mg 100%"}, {"frequency_cm-1": 178, "symmetry": "Ag", "allowed_in": "Raman", "gruneisen_parameter": 1.62, "slope_cm-1_per_GPa": 6.5, "kinetic_energy_and_motion": "Mg 96%"}, {"frequency_cm-1": 179, "symmetry": "B2g", "allowed_in": "Raman", "gruneisen_parameter": 1.84, "slope_cm-1_per_GPa": 7.4, "kinetic_energy_and_motion": "Mg 94%"}, {"frequency_cm-1": 180, "symmetry": "B1g", "allowed_in": "Raman", "gruneisen_parameter": 1.99, "slope_cm-1_per_GPa": 8.0, "kinetic_energy_and_motion": "Mg 89%"}, {"frequency_cm-1": 182, "symmetry": "B3u", "allowed_in": "infrared", "gruneisen_parameter": 1.58, "slope_cm-1_per_GPa": 6.4, "kinetic_energy_and_motion": "Mg 73%, In 27%"}, {"frequency_cm-1": 192, "symmetry": "B3g", "allowed_in": "Raman", "gruneisen_parameter": 1.62, "slope_cm-1_per_GPa": 7.0, "kinetic_energy_and_motion": "Mg 97%"}, {"frequency_cm-1": 193, "symmetry": "B1u", "allowed_in": "infrared", "gruneisen_parameter": 1.59, "slope_cm-1_per_GPa": 6.9, "kinetic_energy_and_motion": "Mg 94%"}, {"frequency_cm-1": 204, "symmetry": "B2g", "allowed_in": "Raman", "gruneisen_parameter": 1.78, "slope_cm-1_per_GPa": 8.2, "kinetic_energy_and_motion": "Mg 99%"}, {"frequency_cm-1": 207, "symmetry": "Au", "allowed_in": "neither Raman nor infrared", "gruneisen_parameter": 1.85, "slope_cm-1_per_GPa": 8.6, "kinetic_energy_and_motion": "Mg 92%"}, {"frequency_cm-1": 208, "symmetry": "B1g", "allowed_in": "Raman", "gruneisen_parameter": 1.46, "slope_cm-1_per_GPa": 6.8, "kinetic_energy_and_motion": "Mg 99%"}, {"frequency_cm-1": 223, "symmetry": "B3g", "allowed_in": "Raman", "gruneisen_parameter": 1.67, "slope_cm-1_per_GPa": 8.4, "kinetic_energy_and_motion": "Mg 94%"}, {"frequency_cm-1": 225, "symmetry": "B2u", "allowed_in": "infrared", "gruneisen_parameter": 1.7, "slope_cm-1_per_GPa": 8.6, "kinetic_energy_and_motion": "Mg 92%"}, {"frequency_cm-1": 242, "symmetry": "Ag", "allowed_in": "Raman", "gruneisen_parameter": 1.68, "slope_cm-1_per_GPa": 9.1, "kinetic_energy_and_motion": "Mg 94%"}, {"frequency_cm-1": 243, "symmetry": "B2u", "allowed_in": "infrared", "gruneisen_parameter": 1.56, "slope_cm-1_per_GPa": 8.5, "kinetic_energy_and_motion": "Mg 99%"}, {"frequency_cm-1": 254, "symmetry": "B3u", "allowed_in": "infrared", "gruneisen_parameter": 1.52, "slope_cm-1_per_GPa": 8.7, "kinetic_energy_and_motion": "Mg 96%"}, {"frequency_cm-1": 264, "symmetry": "B1g", "allowed_in": "Raman", "gruneisen_parameter": 1.45, "slope_cm-1_per_GPa": 8.6, "kinetic_energy_and_motion": "Mg 99%"}, {"frequency_cm-1": 275, "symmetry": "B3u", "allowed_in": "infrared", "gruneisen_parameter": 1.52, "slope_cm-1_per_GPa": 9.4, "kinetic_energy_and_motion": "Mg 100%"}, {"frequency_cm-1": 280, "symmetry": "B1g", "allowed_in": "Raman", "gruneisen_parameter": 1.53, "slope_cm-1_per_GPa": 9.6, "kinetic_energy_and_motion": "Mg 96%"}], "bulk_modulus_GPa": 45, "percent_change_of_axes_for_1_percent_of_volume": {"a": 0.31, "b": 0.36, "c": 0.33}}, "structure": {"cell": {"a": 7.311, "b": 14.091, "c": 6.216}, "sites": [["Mg", "4a", 0, 0, 0.25], ["Mg", "8g", 0, 0.2327, 0.25], ["Mg", "8j", 0.1642, 0.4115, 0], ["In", "8j", 0.2326, 0.622, 0]], "relaxed_in": "r²SCAN", "starting_structure": "a calculated one from the Materials Project"}, "ground_state": {"method": "r²SCAN", "program": "dft", "energy_above_hull_meV_per_atom": 0, "magnetic_order": "none"}, "notes_on_the_results": {"notes": ["If it's really a metal, free electrons largely hide the infrared lines.", "A separate calculation of its harmonic spectrum, by frozen waves, found no imaginary mode at its own wavevectors."]}, "run_times": {"this_property": ["r²SCAN relaxation in a fixed cell, 6 runs (14 atoms, 320 k-points): from 12 s (1 step) to 28 s (3 steps) on 16 vCPUs, summing to 2.0 min.", "r²SCAN DFPT Γ-point phonons with their ground state, 3 runs (14 atoms, 320 k-points): 24 to 27 min each on 16 vCPUs (AMD EPYC), summing to 78 min.", "Together these used 21 vCPU-hours."]}}